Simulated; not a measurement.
{"formula": "K3NaNp3Se8", "space_group": "R-3m", "property": "Bader charges", "method": {"name": "r²SCAN+rVV10, with Bader's analysis of the density", "program": "our DFT code", "known_error": "In our tests on over 100 crystals, our DFT code's and VASP's mean charges of an element differed by 0.01 e in the median, and by about 0.3 e at most, in perchlorates, where our DFT code's match a calculation with all the electrons."}, "notes": ["Sites are numbered by element in the order of the structure's list, and are given only where an element's atoms differ by 0.05 e or more.", "A Bader charge is not an oxidation state: in a salt it's usually smaller, and in an alloy it also counts how the atoms share the space.", "Our own script averages the atoms' charges, and gives any maximum of the density on a bond between two like atoms of a non-metal or metalloid to those atoms.", "The values leave out spin–orbit coupling.", "The remaining notes are on the crystal's structure and ground state.", "A partly filled 5f shell has several states in r²SCAN, and a calculation can end in one that is up to 0.1 eV per atom above the lowest, with another gap and another ranking of the magnetic orders.", "The ground state's moments on neptunium are the spins alone, without the orbital moments that spin–orbit coupling brings. The real moments on neptunium, and their order, may be quite different, or they may vanish.", "r²SCAN puts the filled 5f levels of neptunium too high and the empty ones too low, so the real gap may be much wider than r²SCAN's.", "r²SCAN+rVV10 can choose the wrong magnetic order, or give one to a crystal that really has none."], "caution": "The crystal's structure or ground state is in some doubt; see the notes after the results.", "values": {"mean_charges_e": {"K": 0.81, "Na": 0.85, "Np": 1.91, "Se": -1.13}, "charges_of_unlike_sites_e": {"Se1": -1.19, "Se2": -1.11}, "mean_basin_volumes_Å3": {"K": 22.1, "Na": 9.3, "Np": 20.6, "Se": 39.6}}, "structure": {"cell": {"a": 8.398, "c": 22.497}, "sites": [["K", "9d", 0.5, 0, 0.5], ["Na", "3a", 0, 0, 0], ["Np", "9e", 0.5, 0, 0], ["Se", "6c", 0, 0, 0.2624], ["Se", "18h", 0.1565, 0.8435, 0.5986]], "relaxed_in": "r²SCAN+rVV10", "starting_structure": "a calculated one from the Alexandria database"}, "ground_state": {"method": "r²SCAN+rVV10", "program": "our DFT code", "energy_above_hull_meV_per_atom": 53, "magnetic_order": "ferrimagnetic"}, "notes_on_the_results": {"notes": ["The remaining notes are on the crystal's structure and ground state.", "In its magnetic order, a distortion strains the crystal by up to 0.2%, which is averaged out in the structure that is given."]}, "run_times": {"this_property": ["Our DFT code, r²SCAN+rVV10 single point with Bader charges (15 atoms, 108 k-points, spin-polarised): 16 min on 16 vCPUs (Intel Xeon)."]}}